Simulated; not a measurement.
{"formula": "Sr3Y2O6", "space_group": "I4/mmm", "property": "orbital make-up of the electronic states", "method": {"name": "r²SCAN, with Löwdin's projections of the states", "program": "our DFT code", "known_error": "In our tests on 61 crystals, our DFT code and VASP agreed within 0.05 eV on a centre and 1 point on a share nine times in ten, but another choice of orbitals often changes a share by 10 to 60% of itself, and typically moves a centre by 0.1 eV, or by 0.3 for an early metal's d and 0.7 for a metal's p."}, "notes": ["Our DFT code projects the states on free atoms' orbitals, made orthogonal by Löwdin's method, and our own script averages over energy, so counts and shares are approximate.", "A shell's centre is the mean energy of the middle 80% of its filled states, over all its element's atoms, and its marks are the means around their 10% and 90% points. Its count includes its share of the bonds, so a formally empty shell has one too.", "What a shell has below the lowest energy that is counted, as in the 2s bands of N, O and F, is left out, so its count can be short.", "Energies are from the valence-band top, and states are counted down to −12 eV. A shell may have gaps between its marks, so its centre is a mean and needn't be a level. Weight in a distant band can pull a mark far out, and the centre too.", "The shares of the highest filled and the lowest empty state are means over any states that are degenerate with them. Those within 0.3 eV can differ, since a flatter band nearby can outweigh that state.", "The empty d shell of Sr is projected on for the shares, and not for the counts.", "The d shells of Sr and Y are wide enough to take in part of the neighbours' states, so their weight in the filled states can be too high.", "The remaining notes are on the crystal's structure and ground state.", "The gap in r²SCAN is typically 20 to 30% too narrow, by our tests."], "caution": "Some of these results are doubtful; see the notes after them.", "values": {"filled_shells": {"Y 4d": {"electrons_per_atom": 1.4, "centre_eV": -2.01, "lower_mark_eV": -2.6, "upper_mark_eV": -1.2}, "O 2p": {"electrons_per_atom": 5.1, "centre_eV": -1.42, "lower_mark_eV": -2.4, "upper_mark_eV": -0.5}}, "shares_within_0.3_eV_of_the_valence_band_top_percent": {"O 2p": 94, "Sr 4d": 2, "Y 4d": 1, "the rest": 2}, "shares_within_0.3_eV_of_the_conduction_band_bottom_percent": {"Sr 4d": 13, "Y 4d": 4, "O 2p": 4, "the rest": 79}, "shares_of_the_highest_filled_state_percent": {"O 2p": 98, "Sr 4d": 1, "the rest": 1}, "shares_of_the_lowest_empty_state_percent": {"Sr 4d": 12, "Y 4d": 4, "O 2p": 1, "the rest": 83}}, "structure": {"cell": {"a": 4.294, "c": 20.371}, "sites": [["Sr", "2a", 0, 0, 0], ["Sr", "4e", 0, 0, 0.1824], ["Y", "4e", 0, 0, 0.4001], ["O", "4e", 0, 0, 0.2966], ["O", "8g", 0, 0.5, 0.0794]], "relaxed_in": "r²SCAN", "starting_structure": "a calculated one from the Open Quantum Materials Database"}, "ground_state": {"method": "r²SCAN", "program": "our DFT code", "energy_above_hull_meV_per_atom": 179, "magnetic_order": "none"}, "notes_on_the_results": {"notes": ["The rest of the states lies in shells that aren't named, such as most elements' outer s, or in no orbital, as between the atoms. At the conduction-band bottom it is so large that the named shells are a poor description. Most metals' empty p shells aren't projected on, so their neighbours' counts and shares take in part of that weight."]}, "run_times": {"this_property": ["Our DFT code, r²SCAN single point with density of states, 2 runs (11 atoms, 6×6×6 k-mesh, 13×13×13 k-mesh for the density of states): 14 to 15 s each on 16 vCPUs (AMD EPYC).", "Of these, the runs added for the analysis of the shells (methods run: r²SCAN) used 4.0 vCPU-minutes.", "Of these, the runs added for the analysis of the band edges (methods run: r²SCAN) used 3.7 vCPU-minutes.", "A calculation may also rest on runs that weren't added for it."]}}